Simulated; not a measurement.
{"formula": "PuNI", "space_group": "P4/nmm", "property": "orbital make-up of the electronic states", "method": {"name": "r²SCAN+rVV10, with Löwdin's projections of the states", "program": "our DFT code", "known_error": "In our tests on 61 crystals, our DFT code and VASP agreed within 0.05 eV on a centre and 1 point on a share nine times in ten, but another choice of orbitals often changes a share by 10 to 60% of itself, and typically moves a centre by 0.1 eV, or by 0.3 for an early metal's d and 0.7 for a metal's p."}, "notes": ["Our DFT code projects the states on free atoms' orbitals, made orthogonal by Löwdin's method, and our own script averages over energy, so counts and shares are approximate.", "A shell's centre is the mean energy of the middle 80% of its filled states, over all its element's atoms, and its marks are the means around their 10% and 90% points. Its count includes its share of the bonds, so a formally empty shell has one too.", "What a shell has below the lowest energy that is counted, as in the 2s bands of N, O and F, is left out, so its count can be short.", "Energies are from the valence-band top, and states are counted down to −12 eV. A shell may have gaps between its marks, so its centre is a mean and needn't be a level. Weight in a distant band can pull a mark far out, and the centre too.", "In reality the 5f states of Pu are much changed by spin–orbit coupling and by correlation, which are left out, so their figures are only a rough guide.", "The shares of the highest filled and the lowest empty state are means over any states that are degenerate with them. Those within 0.3 eV can differ, since a flatter band nearby can outweigh that state.", "The rest of the states lies in shells that aren't named, such as most elements' outer s, or in no orbital, as between the atoms. Most metals' empty p shells aren't projected on, so their neighbours' counts and shares take in part of that weight.", "The d shell of Pu is wide enough to take in part of the neighbours' states, so its weight in the filled states can be too high.", "These states are calculated without spin–orbit coupling, which would split I 5p.", "The remaining notes are on the crystal's structure and ground state.", "A partly filled 5f shell has several states in r²SCAN, and a calculation can end in one that is up to 0.1 eV per atom above the lowest, with another gap and another ranking of the magnetic orders.", "r²SCAN puts the filled 5f levels of plutonium too high and the empty ones too low, so the real gap may be much wider than r²SCAN's, as it was by 1.5 to 2 eV in our tests of three dioxides.", "The ground state leaves out spin–orbit coupling, which may narrow its gap.", "r²SCAN+rVV10 can choose the wrong magnetic order, or give one to a crystal that really has none."], "caution": "The crystal's structure or ground state is in some doubt; see the notes after the results.", "values": {"filled_shells": {"Pu 6d": {"electrons_per_atom": 1.6, "centre_eV": -3.61, "lower_mark_eV": -4.9, "upper_mark_eV": -1.9}, "Pu 5f": {"electrons_per_atom": 5.0, "centre_eV": -1.69, "lower_mark_eV": -3.2, "upper_mark_eV": -0.7}, "N 2p": {"electrons_per_atom": 3.7, "centre_eV": -3.14, "lower_mark_eV": -4.5, "upper_mark_eV": -1.5}, "I 5p": {"electrons_per_atom": 5.1, "centre_eV": -2.98, "lower_mark_eV": -4.5, "upper_mark_eV": -1.7}}, "shares_within_0.3_eV_of_the_valence_band_top_percent": {"Pu 5f": 75, "N 2p": 17, "Pu 6d": 4, "I 5p": 2, "the rest": 2}, "shares_within_0.3_eV_of_the_conduction_band_bottom_percent": {"Pu 5f": 90, "Pu 6d": 4, "I 5p": 4, "N 2p": 1, "the rest": 1}, "shares_of_the_highest_filled_state_percent": {"Pu 5f": 86, "N 2p": 11, "Pu 6d": 1, "the rest": 1}, "shares_of_the_lowest_empty_state_percent": {"Pu 5f": 87, "Pu 6d": 8, "I 5p": 3, "N 2p": 1, "the rest": 1}, "other_spins_edge_below_the_valence_band_top_eV": 1.13, "other_spins_edge_above_the_conduction_band_bottom_eV": 1.28, "top_and_bottom_have_opposite_spins": false}, "structure": {"origin_choice": 2, "cell": {"a": 3.951, "c": 9.115}, "sites": [["Pu", "2c", 0.25, 0.25, 0.1203], ["N", "2a", 0.75, 0.25, 0], ["I", "2c", 0.25, 0.25, 0.6718]], "relaxed_in": "r²SCAN+rVV10", "starting_structure": "a calculated one, made by putting other elements into a structure from the Materials Project or the Crystallography Open Database and relaxing it with the learned potential PET-OMat"}, "ground_state": {"method": "r²SCAN+rVV10", "program": "our DFT code", "energy_above_hull_meV_per_atom": null, "magnetic_order": "ferromagnetic", "kind_of_order_is_decided_in_this_method": false}, "notes_on_the_results": {"notes": ["The remaining notes are on the crystal's structure and ground state.", "The ground state's moments on plutonium are the spins alone, without the orbital moments that spin–orbit coupling brings. The real moments on plutonium, and their order, may be quite different, or they may vanish.", "The magnetic order is undecided, since the lowest states are too close to rank with confidence.", "An order of the f orbitals shifts atoms by up to 0.03 Å, which is averaged out in the structure that is given.", "The f electrons can settle in several states here, and a plain start needn't reach the lowest. So after a first relaxation and search of the magnetic orders, our DFT code searched for it, on coarse settings and with no symmetry imposed. The r²SCAN+rVV10 structure and order were then found again, starting from that search's orbitals, which may have less symmetry than the structure that is given. A lower state may still exist, as in a larger cell. The crystal isn't compared with competing phases, since their orbitals weren't searched in that way. The ground state wasn't run with spin–orbit coupling, since such a run can't be started from chosen orbitals here."]}, "run_times": {"this_property": ["Our DFT code, r²SCAN+rVV10 single point with density of states (6 atoms, 324 k-points, 1,176-point k-mesh for the density of states, spin-polarised): 15 min on 4 vCPUs (Intel Xeon)."]}}